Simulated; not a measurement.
{"formula": "SrNiSb", "space_group": "C2/m", "property": "Mössbauer parameters", "of": {"nucleus": "121Sb"}, "method": {"name": "r²SCAN+rVV10", "program": "dft", "known_error": "In our tests its isomer shifts missed 16 measured ones by 0.5 mm/s on average, and its quadrupole couplings missed 83 measured ones of various elements, three of them Sb's, by 10% in the median."}, "notes": ["The parameters are for atoms at rest. Velocities are for the γ ray of 37.13 keV. The coupling is eQVzz, for the ground level's tabulated quadrupole moment Q of −543 mb (Stone, IAEA, INDC(NDS)-0833, 2021).", "The isomer shift is against InSb, from the density at the nucleus by a straight line that is fitted to the measured shifts of 16 sites. In our tests that line put InSb itself at +0.47 mm/s, and not at zero. How well it ranks similar crystals hasn't been tested.", "Spin–orbit coupling is left out, which can move the gradients at and beside Sb. In our tests it moved some heavy elements' by next to nothing, and Bi's in Bi₂Se₃ by over half."], "caution": "The crystal's structure or ground state is in some doubt; see the notes after the results.", "values": {"sites": {"Sb": {"isomer_shift_mm_per_s": 1.44, "quadrupole_coupling_mm_per_s": -3.17, "Vzz_1e21_V_per_m2": 7.23, "asymmetry": 0.03, "Vzz_axis": "at 70° to its shortest bond (to Ni)"}}}, "structure": {"cell": {"a": 12.327, "b": 4.245, "c": 5.876, "beta": 102.18}, "sites": [["Sr", "4i", 0.1118, 0, 0.2986], ["Ni", "4i", 0.215, 0, 0.8895], ["Sb", "4i", 0.3826, 0, 0.2275]], "relaxed_in": "r²SCAN+rVV10", "starting_structure": "a calculated one from the Alexandria database"}, "ground_state": {"method": "r²SCAN+rVV10", "program": "dft", "energy_above_hull_meV_per_atom": 81, "magnetic_order": "none"}, "notes_on_the_results": {"notes": ["By Löwdin's projections, Sb's valence shell holds 1.51 s and 3.85 p electrons, of which the p orbital along the axis of Vzz holds 1.24 electrons, and the two across it 1.30 each on average. These counts move charge from anions to cations, so they compare only between sites with like neighbours, and to about 0.03 electron. In our tests an imbalance of under 0.2 electron followed the gradient poorly. In a few test crystals an s electron was worth about −19 mm/s of shift, and a p electron +1.", "The remaining notes are on the crystal's structure and ground state.", "Another structure of this formula, one built by analogy with a form of SrPtSb, in space group P-6m2, lies 7 meV per atom below the crystal."]}, "run_times": {"this_property": ["r²SCAN+rVV10 single point with electric field gradients, 2 runs (6 atoms): 22 s (1,440 k-points) and 39 s (2,880 k-points) on 16 vCPUs (AMD EPYC).", "r²SCAN+rVV10 single point (6 atoms, 640 k-points): 15 s on 16 vCPUs (AMD EPYC).", "Together these used 20 vCPU-minutes."]}}